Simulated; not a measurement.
{"compound": "Zr(C15H27N2)(C7H7)", "formula": "C22H34N2Zr", "g_per_mol": 417.8, "ligands_with_charges_guessed_from_their_bond_lengths": {"C15H27N2": "CC(C)(C)c1nc(C(C)(C)C)c(C(C)(C)C)[n-]1, bound by 3 C and 2 N", "C7H7": "C1=CC=C[CH-]C=C1, bound by 7 C"}, "crystal": "The start is a measured structure (at 100 K, Kreye et al., 2013, doi:10.1039/c2dt32433d; COD 7022361). As it's used here, it's in P2_1/c and is made of molecules, with 4 C22H34N2Zr in a primitive cell.", "method": "Plane-wave PAW DFT in VASP 6.6.1, at 520 eV, without spin–orbit coupling. rev-vdW-DF2 relaxed the crystal, with its cell and in its starting symmetry unless a mode at Γ proved clearly unstable, and the free molecule. r²SCAN-D4, r²SCAN+rVV10 and, in all but the dearest crystals, PBE0-D4 are single points on those structures. The compound is taken to stay this crystal and to evaporate whole: melting, other crystal forms, the loss of a ligand and decomposition weren't calculated, so a value doesn't show that it can be sublimed. Each molecule is in a cube that keeps it over 9 Å from its images, with a dipole correction. The crystal's k-mesh is 2×2×1 for its energies, in a primitive cell of 9.3×9.9×25.3 Å, and repeats over at least 10.5 Å for its relaxation. PBE0's exact exchange is cut off at 7 Å in both phases. No larger or smaller molecule was tried in the vapour. Its vibrations weren't calculated, so it has no vapour pressure, and the crystal's stability is untested.", "known_errors": ["In a check against measurements, rev-vdW-DF2 met our marks for enthalpies and temperatures, but missed our mark for changes between like compounds. They're mostly halides, carbonyls, cyclopentadienyls and β-diketonates, with no amide or alkoxide. Some vibrations, single points and gases' shapes were redone after its first scores.", "On 69 measured crystals the enthalpy's mean error was 13% in rev-vdW-DF2, 13% in r²SCAN-D4, 19% in r²SCAN+rVV10 and 11% in PBE0-D4, with biases of +8%, +3%, +17% and +3%. Part of that is the measurements', as two of one compound differ by 13% on average, in the 39 that have several. In rev-vdW-DF2 the change between 92 like pairs was off by 14 kJ/mol (81% of its mean size), with the right sign in 40 of the 53 changes of 10 kJ/mol or more.", "On 29, the kelvins at which a measured pressure is reached were off by 8%, 12%, 8% and 12%, in that order of methods, and the pressures by a mean 1.0, 1.6, 1.0 and 1.7 powers of ten. For the 16 metal-organics, hypothetical packings included, log10 of the calculated pressure over the measured one averaged +1.2, +1.9, +0.1 and +2.4, and 9 M(acac)3's entropies of sublimation were 12 to 20% too high, which r²SCAN+rVV10's high enthalpies offset.", "Hypothetical packings were off by 24% in 25 enthalpies and 15% in 6 temperatures, in rev-vdW-DF2. The worst temperature, ZrBr4's, was off by -44%.", "A second DFT program, our DFT code, repeated 44 early crystals' static energies on the same structures. It differed by a mean 1.5% in r²SCAN+rVV10, but was always lower in rev-vdW-DF2: by 4 to 7% for compounds with carbon, and by up to 18% for halides.", "In small crystals, 680 eV (six tested) or finer grids (five) moved the static energies by 0.6% at most. Another 3 Å on the least vacuum and the mesh's least repeat (eleven) moved them by up to 0.3%, or 2% in SbI3. A larger cell for the vibrations moved six crystals' entropies by up to 1.6%, and their lowest optical modes by up to 7%, but in 39 whose first cell had forces of over 0.04 eV/Å it moved the entropy by up to 6%, and in 17 of those a low mode by 10 to 58%. ", "For a random 30 early molecules of over 35 atoms, a longer search of the gas's shapes, from another seed, gained at most 0.6 kJ/mol (0.3% of the static energy). "], "spin": {"net_unpaired_electrons": "0", "about": "The lowest that was found in r²SCAN, for the molecule in its starting shape. It's held in both phases, with the crystal's molecules parallel.", "others_in_kJ_per_mol_above_it": {"2": 181}}, "sublimation": [{"change": "Zr(C15H27N2)(C7H7), crystal → Zr(C15H27N2)(C7H7), gas", "static_energy_kJ_per_mol": {"rev-vdW-DF2": 127.6, "r²SCAN-D4": 108.2, "r²SCAN+rVV10": 130.9, "PBE0-D4": 102.8, "range": "28.1 kJ/mol, 24% of their mean size"}, "enthalpy_at_298_K_kJ_per_mol_guessed_as_2RT_less": {"rev-vdW-DF2": 122.7, "r²SCAN-D4": 103.3, "r²SCAN+rVV10": 125.9, "PBE0-D4": 97.8, "range": "28.1 kJ/mol, 25% of their mean size"}}], "parts_of_the_first_static_energy_kJ_per_mol": {"parting_the_rigid_molecules_in_rev-vdW-DF2": 131.0, "their_relaxing_in_the_gas_in_rev-vdW-DF2": -3.4, "the_D4_term_of_r²SCAN-D4": 76.0, "the_D4_term_of_PBE0-D4": 117.6}, "in_rev-vdW-DF2": {"mean_bonds_Å": {"measured": {"Zr–N": 2.469, "Zr–C": 2.389}, "relaxed_crystal": {"Zr–N": 2.455, "Zr–C": 2.392}, "gas": {"Zr–N": 2.455, "Zr–C": 2.395}}, "crystal": {"density_g_per_cm3": 1.331, "short_contacts_between_molecules_Å": {"H···H": 2.18, "C···H": 2.79, "C···C": 3.5}, "space_group": "P2_1/c", "hall_symbol": "-P 2ybc", "cell_Å_and_degrees": [9.337, 25.258, 9.932, 90.0, 117.082, 90.0], "fractional_sites": "Zr 0.4149 0.8621 0.4682; N 0.2525 0.9272 0.5226; N 0.2400 0.8413 0.5852; C 0.4905 0.9561 0.8211; C 0.5071 0.8597 0.8939; C 0.2651 0.9133 0.8541; C 0.1098 0.9930 0.2861; C 0.0505 0.9182 0.1091; C 0.8685 0.9381 0.2302; C 0.1173 0.7481 0.4152; C 0.9457 0.7990 0.1847; C 0.8892 0.8030 0.4080; C 0.3955 0.9046 0.8011; C 0.0438 0.9361 0.2544; C 0.0228 0.8002 0.3575; C 0.3038 0.8903 0.6354; C 0.5159 0.8923 0.3039; C 0.4487 0.8408 0.2538; C 0.6239 0.9094 0.4536; C 0.4744 0.7934 0.3411; C 0.6928 0.8791 0.5903; C 0.5720 0.7862 0.5000; C 0.6690 0.8243 0.6109; C 0.1407 0.9016 0.3931; C 0.1329 0.8474 0.4324; H 0.5836 0.9512 0.7827; H 0.5503 0.9672 0.9415; H 0.4105 0.9885 0.7558; H 0.6061 0.8536 0.8639; H 0.4398 0.8223 0.8737; H 0.5594 0.8690 0.0154; H 0.3209 0.9272 0.9723; H 0.1997 0.8762 0.8466; H 0.1774 0.9432 0.7834; H 0.1007 0.0105 0.3834; H 0.0392 0.0175 0.1855; H 0.2371 0.9943 0.3098; H 0.0114 0.8773 0.0766; H 0.1739 0.9221 0.1228; H 0.9717 0.9441 0.0151; H 0.8638 0.9530 0.3326; H 0.8097 0.8992 0.2034; H 0.7979 0.9651 0.1358; H 0.1754 0.7460 0.5393; H 0.2111 0.7442 0.3773; H 0.0340 0.7143 0.3688; H 0.8728 0.7628 0.1445; H 0.8646 0.8326 0.1322; H 0.0374 0.7979 0.1439; H 0.8093 0.7682 0.3662; H 0.8146 0.8387 0.3642; H 0.9416 0.8038 0.5321; H 0.4699 0.9238 0.2192; H 0.3586 0.8379 0.1354; H 0.6468 0.9520 0.4666; H 0.4024 0.7593 0.2793; H 0.7641 0.9015 0.6938; H 0.5614 0.7477 0.5452; H 0.7227 0.8105 0.7280"}, "gas": {"Zr(C15H27N2)(C7H7)": {"search": "The learned potential OrbMol-v2 relaxed 32 shaken starts, with any groups turned, and no other isomer tried. DFT relaxed the shape that it has in the crystal's start, and the potential's lowest. They ended within 0.3 kJ/mol. One ring was then turned halfway to its next atom and it was relaxed again, which gained under 0.3 kJ/mol, if anything.", "ligand_atoms_at_bonding_distance": "Zr has 10 C and 2 N", "dipole_D": 2.05, "structure_Å": "Zr -0.933 0.327 0.263; N 0.649 -0.013 -1.596; N 0.503 -1.633 -0.011; C -1.340 -1.278 -3.291; C -1.579 -3.049 -1.510; C 0.485 -2.971 -2.942; C 2.081 2.188 -2.153; C 2.137 2.723 0.264; C 3.843 1.149 -0.741; C 1.167 -1.827 2.679; C 2.571 0.214 2.583; C 3.312 -1.883 1.400; C -0.601 -2.121 -2.242; C 2.365 1.594 -0.759; C 2.099 -0.999 1.772; C 0.132 -1.230 -1.261; C -1.735 2.538 0.289; C -1.236 2.233 1.594; C -2.612 1.764 -0.534; C -1.509 1.087 2.410; C -3.225 0.504 -0.247; C -2.345 -0.033 2.116; C -3.104 -0.294 0.933; C 1.477 0.362 -0.543; C 1.377 -0.659 0.466; H -2.125 -0.664 -2.822; H -1.816 -1.941 -4.031; H -0.649 -0.602 -3.814; H -2.379 -2.472 -1.021; H -1.063 -3.637 -0.738; H -2.044 -3.742 -2.230; H 0.020 -3.645 -3.679; H 1.033 -3.581 -2.208; H 1.206 -2.325 -3.467; H 2.284 1.463 -2.952; H 2.726 3.069 -2.300; H 1.031 2.502 -2.249; H 2.257 2.395 1.302; H 1.124 3.137 0.150; H 2.858 3.535 0.077; H 4.014 0.339 -1.467; H 4.163 0.794 0.248; H 4.488 1.999 -1.017; H 0.819 -2.737 2.174; H 0.283 -1.241 2.975; H 1.713 -2.112 3.593; H 3.015 -0.139 3.527; H 3.338 0.803 2.064; H 1.727 0.876 2.833; H 3.842 -2.197 2.313; H 4.024 -1.348 0.755; H 2.976 -2.785 0.866; H -1.313 3.427 -0.182; H -0.493 2.925 1.991; H -2.754 2.137 -1.550; H -0.946 1.028 3.343; H -3.792 0.056 -1.065; H -2.318 -0.847 2.843; H -3.580 -1.276 0.889"}}}, "run_times": ["r²SCAN single point on a molecule, to choose its spin, in VASP, 2 runs (59 atoms): 74 to 223 s each on 16 vCPUs (AMD EPYC).", "rev-vdW-DF2 relaxation of a crystal and its cell in VASP (236 atoms): 3,608 s on 32 vCPUs (AMD EPYC).", "single points on a crystal, up to r²SCAN+rVV10, in VASP (236 atoms): 1,484 s on 32 vCPUs (Intel Xeon).", "single points on a crystal, up to PBE0, in VASP (236 atoms): 6,726 s on 32 vCPUs (AMD EPYC).", "rev-vdW-DF2 single point on a molecule in its crystal's shape, in VASP (59 atoms): 174 s on 16 vCPUs (AMD EPYC).", "a search of a molecule's shapes, with the learned potential OrbMol-v2 (59 atoms): 294 s on 8 vCPUs (AMD EPYC).", "rev-vdW-DF2 relaxation of a molecule in VASP, 3 runs (59 atoms): 975 to 1,944 s each on 16 vCPUs (AMD EPYC).", "single points on a molecule, up to r²SCAN+rVV10, in VASP (59 atoms): 577 s on 16 vCPUs (AMD EPYC).", "single points on a molecule, up to PBE0, in VASP (59 atoms): 620 s on 16 vCPUs (AMD EPYC)."]}